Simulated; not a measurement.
{"formula": "TlTbTe2", "space_group": "R-3m", "property": "dielectric response", "method": {"name": "r²SCAN perturbation theory for the field, and r²SCAN+rVV10 finite displacements for the vibrations, at 0 K", "program": "our DFT code", "known_error": "In our tests against measurements, in r²SCAN, electronic permittivities of main-group and closed-shell compounds were typically 4% too high (65 crystals), and static ones from 20 to 40 were 16% off (20, mostly measured at room temperature), but no tested crystal had 4f in the core without being an oxide."}, "notes": ["In our tests on crystals that have gaps under 1.5 eV and no Pb or Bi, the electronic permittivity was up to 40% off.", "The indices and the reflectance, at normal incidence, hold well below the gap and above the vibrations, and the polarisability is by Clausius and Mossotti's relation. A single permittivity is a mean over directions, and the single index and the reflectance follow from the mean electronic permittivity. The principal indices are listed lowest first, and the birefringence is their spread.", "Tensors have x along a and y in the plane of a and b, and a Born tensor is that of the atom at its site's listed position, with a row for each direction of the field.", "The listed frequencies are harmonic, at Γ and transverse, with each degenerate set given once. Stability away from Γ wasn't calculated.", "The values leave out spin–orbit coupling.", "The remaining notes are on the crystal's structure and ground state.", "Tb is calculated as trivalent, with its 4f electrons held in the core, so their moment and levels are left out. Its PAW file is pslibrary's, regenerated with an added f projector that was set by agreement with VASP.", "Without spin–orbit coupling, a narrow gap in r²SCAN+rVV10 of a compound of Sb, Te, Hg or Tl can be too wide as well as too narrow.", "With spin–orbit coupling a gap in r²SCAN+rVV10 is usually too narrow, so it needn't be nearer the real one than the gap without.", "The ground state's values with spin–orbit coupling are our DFT code's without it, plus the changes that VASP finds in r²SCAN, since our DFT code can't add it with our PAW files that hold 4f electrons in the core."], "caution": "The crystal's structure or ground state is in some doubt; see the notes after the results.", "values": {"static_permittivity": 20.4, "electronic_permittivity": 9.05, "ionic_permittivity": 11.4, "refractive_index": 3.01, "principal_refractive_indices": [2.984, 2.984, 3.059], "birefringence": 0.075, "reflectance_below_the_gap": 0.251, "electronic_polarisability_Å3_per_formula_unit": 23.8, "static_permittivity_tensor": [[19.5, 0, 0], [0, 19.5, 0], [0, 0, 22.2]], "electronic_permittivity_tensor": [[8.9, 0, 0], [0, 8.9, 0], [0, 0, 9.36]], "born_charges_e": [{"site": "Tl", "mean": 2.26, "tensor": [[1.77, 0, 0], [0, 1.77, 0], [0, 0, 3.25]]}, {"site": "Tb", "mean": 3.77, "tensor": [[4.33, 0, 0], [0, 4.33, 0], [0, 0, 2.67]]}, {"site": "Te", "mean": -3.02, "tensor": [[-3.05, 0, 0], [0, -3.05, 0], [0, 0, -2.96]]}], "infrared_active_frequencies_cm-1": [44, 63, 106, 143], "permittivity_that_each_adds": [1.34, 3.6, 5.74, 0.68], "other_optical_frequencies_cm-1": [97, 120], "highest_polar_longitudinal_frequency_cm-1": 161}, "structure": {"cell": {"a": 4.416, "c": 24.267}, "sites": [["Tl", "3a", 0, 0, 0], ["Tb", "3b", 0, 0, 0.5], ["Te", "6c", 0, 0, 0.2388]], "relaxed_in": "r²SCAN+rVV10", "starting_structure": "a calculated one from the Materials Project"}, "ground_state": {"method": "r²SCAN+rVV10", "program": "our DFT code", "energy_above_hull_meV_per_atom": 0, "magnetic_order_without_4f_moments": "none"}, "notes_on_the_results": {"notes": ["Of the 11.4 that the ions add to the mean permittivity, 5.74 comes from the vibration at 106 cm⁻¹ (kinetic energy 56% Tb and 43% Te), 3.60 from that at 63 cm⁻¹ (65% Tl and 31% Te) and 1.34 from that at 44 cm⁻¹ (66% Tl, 18% Tb and 16% Te). The polar vibrations' mean frequency, weighted by what each adds and taken over inverse squares, is 73 cm⁻¹.", "The lowest optical vibration's kinetic energy is 66% Tl, 18% Tb and 16% Te, and the highest one's 70% Tb and 28% Te.", "The structure's symmetry forbids piezoelectricity.", "The remaining notes are on the crystal's structure and ground state.", "The ground state's band edges weren't searched for again with spin–orbit coupling, so its gap with that may be too wide."]}, "run_times": {"this_property": ["Our DFT code, r²SCAN+rVV10 finite-difference Γ-point phonons with their ground state (4 atoms, 108 k-points): 54 s on 16 vCPUs (AMD EPYC).", "Our DFT code, r²SCAN DFPT permittivity and Born charges with their ground state (4 atoms, 108 k-points, 864-point k-mesh for the field's response in a reduced basis, 1,176-point k-mesh for the sum of the electric susceptibility): 2.3 min on 4 vCPUs (AMD EPYC).", "Together these used 24 vCPU-minutes."]}}